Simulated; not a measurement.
{"property": "binding energies and charge levels of a defect pair", "host": "zinc-blende InP", "formula": "InP", "space_group": "F-43m", "defect": "Se on a site of P next to Zn on a site of In", "symbol": "Se_P–Zn_In", "method": "The defects' values and the gaps are calculated by DFT, and not measured. The main ones are the hybrid HSE06's, with r²SCAN's beside them where those were obtained. The program is the DFT code, a plane-wave PAW code, at 420 eV, with one mean-value k-point in each supercell. In every functional the cell is held at r²SCAN's lattice, and the host's sites and the distances between them are r²SCAN's. At each charge r²SCAN relaxed many starts in the small cell (sites, bonds made or broken, spins and random moves), and the best of those in the main cell. HSE06 then relaxed the best few at the charges that might be stable, with further starts where a carrier might settle on one atom. In the main cell the lowest states' energies add r²SCAN's change from that k-point to a 2×2×2 mesh. Charged cells have Kumagai and Oba's correction (Phys. Rev. B 89, 195205), by our own code, with the static permittivity. Band edges are the perfect crystal's in the same functional, a hybrid's from a coarse mesh plus r²SCAN's change to a fine one, and they aren't shifted to the measured gap. As a check of the size, r²SCAN's lowest structures were relaxed again in the large cell. There is no spin–orbit coupling, dispersion term or vibrational energy. Each run's spin is collinear and fixed. Open shells with no net spin were tried only on dangling bonds in a covalent crystal, or where some moments had turned over by themselves. Holes on separate anions were mostly tried only with parallel spins, so their net spin is undecided.", "known_error": "Against 60 measured levels of pairs, most of them in Si and none a deep one in an oxide, this method's HSE06 missed by 0.09 eV on average and by at most 0.42, so close levels or spins may be in the wrong order, and 14 of the 60 came out metastable or at or beyond a band's edge. Against 18 measured binding energies HSE06 missed by 0.21 eV on average and by at most 0.74, nearly always binding too strongly. Other functionals' values weren't checked against measurements. Levels in wide-gap oxides and nitrides are probably less sure, since they move with the share of exact exchange. The large cell moved about 95% of r²SCAN's levels and bindings by 0.09 eV or less, though it tends to move a layered host's further. Searching 61 defects again, with three times the random moves, found a lower state in HSE06 for 5 of them, by 0.2 to 0.5 eV, and at 7 of 183 stable charges.", "definitions": "The two parts are nearest neighbours of their kinds of site, and an interstitial lies beside its partner or on an atom beside it. A binding energy is the separate parts' energy less the pair's, so it's positive where they attract. At a fixed charge the parts share it in the cheapest way that their counted states allow, which may leave a hole (h⁺) or an electron (e⁻) to the crystal. At a given Fermi level each has its own stable charge, and electrons come and go at that level. A neutral defect is the lowest of its neutral state and its charged ones with their carriers given to the crystal, at the band's edge or self-trapped. Each charge has the lowest sites, shape and spin that were found for it, so a level may join states on unlike sites. Levels are thermodynamic. Stable charges, structures and unlabelled values are HSE06's. A level at or just beyond an edge is of a localised state, and may lie inside the real gap, above all where HSE06's is too narrow. Another functional's values are for the same charges, from its own valence band, and may lie outside its own gap. They're left out where no such state was obtained in it, or its lowest isn't counted. A state isn't counted if a carrier has over 30% of its weight spread on the far half of the atoms, so shallow, hydrogen-like levels are missing, and such a donor or acceptor shows as charged across the gap. Nor is one in which the host breaks down at an extreme charge, by joining its anions with more holes than the parts bring or by further atoms leaving their sites, though most that have a milder charge's shape do count, as do most pairs with v_O at +2. Such states weren't searched in full. A state's energy is its cell's less the perfect cell's, with its electrons exchanged at the valence band's top and no reservoir for its atoms. Its nearest atoms are in Å from its middle. An atom's moment is the spin in its share of the cell, which can be a neighbour's dangling bond's. A small v is a vacancy.", "notes_with_values_in_HSE06_unless_they_name_another_method": [], "band_gap_eV": {"HSE06": 1.35, "r2SCAN": 1.03}, "binding_energies": {"at_fixed_charge": [{"reaction": "Se_P(+1) + Zn_In(-1) → Se_P–Zn_In(0)", "binding_eV": {"HSE06": 0.47, "r2SCAN": 0.44, "r2SCAN_in_the_large_cell": 0.44}}], "by_fermi_level_in_HSE06": [{"fermi_level": "the valence band's top", "reaction": "Se_P(+1) + Zn_In(-1) → Se_P–Zn_In(0)", "binding_eV": {"HSE06": 0.47}}, {"fermi_level": "mid-gap", "reaction": "Se_P(+1) + Zn_In(-1) → Se_P–Zn_In(0)", "binding_eV": {"HSE06": 0.47}}, {"fermi_level": "the conduction band's bottom", "reaction": "Se_P(+1) + Zn_In(-1) → Se_P–Zn_In(0)", "binding_eV": {"HSE06": 0.47}}], "between_neutral_defects_in_HSE06": {"binding_eV": {"HSE06": 1.82}, "with_their_carriers_in_the_crystal": ["Se_P(+1)", "Zn_In(-1)"]}, "further_apart_in_r2SCAN": {"charge": 0, "about": "Some pairings beyond nearest neighbours, on the nearest pair's kinds of site, each relaxed once at its spin, with no search. A negative energy means that it's bound more strongly.", "pairings": [{"sites_apart_Å": 4.9, "energy_above_the_nearest_pair_eV": {"r2SCAN": 0.19}}]}}, "stable_charges_in_HSE06": [0], "charge_transition_levels": [], "parts_alone": {"Se_P": {"stable_charges_in_HSE06": [1], "charge_transition_levels": []}, "Zn_In": {"stable_charges_in_HSE06": [-1], "charge_transition_levels": []}}, "states": [{"method": "HSE06, with r²SCAN's change to the finer mesh in its energy", "charge": 0, "stable_for_fermi_levels_eV": [0.0, 1.35], "net_spin_μB": 0, "structure": "One Zn lies on a 4-fold site of In, with 3 P at 2.39 Å and 1 Se at 2.68 Å. One Se lies on a 4-fold site of P, with 1 Zn at 2.68 Å and 3 In at 2.70 Å. Those two atoms are 2.68 Å apart.", "energy_eV": {"HSE06": -2432.338}, "of_which_Kumagai_Oba_correction_eV": 0, "nearest_atoms": ["Zn -0.77 0.77 0.77", "Se 0.77 -0.77 -0.77", "P 0.76 2.07 2.07", "P -2.07 2.07 -0.76", "P -2.07 -0.76 2.07", "In 2.36 -2.36 0.72", "In -0.72 -2.36 -2.36", "In 2.36 0.72 -2.36"]}], "search": {"charges_tried": [-2, -1, 0, 1, 2], "r2SCAN_relaxations_in_the_small_cell": 223, "r2SCAN_relaxations_in_the_main_cell": 14, "HSE06_relaxations": 1}, "host_crystal": {"lattice": "relaxed in r²SCAN", "primitive_cell_Å": ["2.9536 -2.9536 0.0000", "-2.9536 0.0000 -2.9536", "2.9536 2.9536 0.0000"], "atoms_Å": ["In 0.0000 0.0000 0.0000", "P 1.4768 -1.4768 -1.4768"], "static_permittivity_in_r2SCAN_xx_yy_zz": [12.7, 12.7, 12.7], "supercells": {"small": {"atoms": 64, "nearest_image_Å": 11.8}, "main": {"atoms": 216, "nearest_image_Å": 17.7, "matrix": [[-3, -6, -3], [-3, 0, 3], [-3, 0, -3]], "k_point": [0.23, -0.23, -0.25]}, "large": {"atoms": 512, "nearest_image_Å": 23.6}}}, "run_times": ["search of many r²SCAN relaxations, four at a time, in the small cell, 9 runs (64 atoms): 537 to 1,986 s each on 16 vCPUs (AMD EPYC).", "r²SCAN relaxation, in the main cell, 16 runs: 4 to 13 s each on one H100.", "HSE06 band edges, in the primitive cell (2 atoms): 10 s on 32 vCPUs (AMD EPYC).", "r²SCAN band edges, in the primitive cell, 2 runs (2 atoms): 5 to 24 s each on 32 vCPUs (AMD EPYC).", "HSE06 relaxation, in the main cell, 2 runs: 12 to 16 s each on one H100.", "r²SCAN single point, in the main cell on 2×2×2 k-points, 6 runs: 9 s each on one H100.", "r²SCAN single point, in the main cell: 5 s on one H100.", "r²SCAN relaxation, in the large cell, 2 runs: 12 to 18 s each on one H100."]}